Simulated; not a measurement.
{"formula": "BaZrO3", "space_group": "Pm-3m", "property": "the optical frequencies, with the atoms that move in each", "method": {"name": "lattice dynamics at Γ, starting from the crystal as relaxed in B3LYP", "program": "our DFT code", "run_in": "B3LYP", "as_run": ["Our DFT code calculated the vibrations at Γ by perturbation theory in B3LYP, for the relaxed crystal."], "in_general": "The harmonic frequencies at the zone centre of the primitive cell are calculated in the ground state's own method and magnetic order, for a metal or an insulator. They leave out the longitudinal shift, anharmonicity and the rest of the zone, so they can't show that a crystal is stable. Against 15 or more crystals' measurements, r²SCAN's and HSE06's highest frequency was typically 2 or 3% off, more if soft. Our DFT code gives the force constants, or VASP the forces on displaced atoms, from which our own scripts take them. The scripts impose the crystal's symmetry and the acoustic sum rule, and find the modes."}, "notes": ["Our DFT code calculated the vibrations at Γ by perturbation theory in B3LYP, for the relaxed crystal."], "structure": {"cell": {"a": 4.232}, "sites": [["Ba", "1a", 0, 0, 0], ["Zr", "1b", 0.5, 0.5, 0.5], ["O", "3c", 0, 0.5, 0.5]], "relaxed_in": "B3LYP", "starting_structure": "a measured one from the Crystallography Open Database"}, "values": {"lowest_optical_vibration_at_Γ_in_cm⁻¹": 98, "highest_vibration_at_Γ_without_the_longitudinal_shift_in_cm⁻¹": 480}, "notes_on_the_results": {"notes": ["Optical vibrations at Γ in cm⁻¹, each with the element that has the largest share of its kinetic energy: 98 (×3, 45% Ba), 198 (×3, 55% Zr), 208 (×3, 100% O), 480 (×3, 100% O). In a polar crystal these are the transverse frequencies.", "Each element's frequency in cm⁻¹, if one of its atoms moved in every primitive cell, all in step, with the other atoms held, as a root mean square over sites and directions: Ba 82, Zr 152 and O 312. The root mean square of all the frequencies at Γ, with the three acoustic ones as zero, is 254 cm⁻¹."]}, "run_times": {"this_calculation": ["Our DFT code, B3LYP DFPT Γ-point phonons with their ground state (5 atoms, 128 k-points): 77 s on 16 vCPUs (Intel Xeon)."]}}